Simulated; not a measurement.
{"series": "Er on W's site in different crystals", "what_changes": "the host, in order of its band gap", "about": "These values are gathered from the members' own records, and the series may have further members that aren't given here. A pair of members is compared in the methods that have both. The methods disagree on it if two put it in opposite orders, each by more than any stated margin, and it's otherwise too close to tell if one is within that margin. Signs are counted likewise. A percentage is null where the mean size is within the margin. Agreement between methods doesn't show that they're right.", "quantities": [{"quantity": "the acceptor level, at which it turns negative, in eV above the valence-band top", "methods_and_checks": ["Each member is one guest atom in a supercell at one k-point, corrected for the cell's size, and usually by a larger cell in r²SCAN, which in narrow gaps has four. With VASP its structures were searched for in PBEsol and relaxed in r²SCAN, with rVV10 where that is named. The hybrids HSE06 and DD-RSH-CAM, in our DFT code, start mainly from those and from each other's, and r²SCAN's levels are set against HSE06's band edges, so the three aren't independent. Spin–orbit coupling is left out. Where an element has several sites, members may be on different ones. A value that isn't settled is left out, and the members' own records have further doubts. On 104 measured levels r²SCAN was 14% of the gap off on average, which passed our mark. It missed on 3d metals on a site and in Ge. On 105 measured levels HSE06 was 13% of the gap off on average, which passed our mark. It missed on 3d metals on a site, on interstitials and in Ge. On 98 measured levels DD-RSH-CAM was 16% of the gap off on average, which passed our mark. It missed on 3d metals on a site, on interstitials, in Ge, on single acceptors, on interstitial hydrogen and on 3d metals. The tests of the method as it's run here weren't blind: the calculation, and our rules for which values count, were refined after results on those cases had been seen, though nothing was fitted to them. In earlier blind tests against measurement, all three passed our mark on hydrogen and missed it on single donors, and r²SCAN passed it on 3d metals and missed it on single acceptors. A level in the gap is never negative, so the tally of signs says nothing here."], "members": [{"member": "WSe2 (P6_3/mmc)", "note": "Its 4f electrons are held in the core.", "r²SCAN+rVV10": 0.41, "HSE06": 0.36, "DD-RSH-CAM": 0.38}, {"member": "WS2 (P6_3/mmc)", "note": "A hydrogen-like model gives it in each method. Its 4f electrons are held in the core.", "r²SCAN+rVV10": 0.09, "HSE06": 0.09, "DD-RSH-CAM": 0.09}], "agreement": {"margin": 0.05, "all methods": {"on_each_member's_sign": {"agree": 2, "disagree": 0}, "on_each_pair's_order": {"agree": 1, "disagree": 0}}, "HSE06 against r²SCAN+rVV10": {"on_each_member's_sign": {"agree": 2, "disagree": 0}, "on_each_pair's_order": {"agree": 1, "disagree": 0}, "mean_difference": -0.025, "mean_absolute_difference_as_percent_of_the_mean_size": 10.0, "mean_absolute_difference_in_changes_between_members_as_percent_of_their_mean_size": 15.6}, "DD-RSH-CAM against r²SCAN+rVV10": {"on_each_member's_sign": {"agree": 2, "disagree": 0}, "on_each_pair's_order": {"agree": 1, "disagree": 0}, "mean_difference": -0.015, "mean_absolute_difference_as_percent_of_the_mean_size": 6.0, "mean_absolute_difference_in_changes_between_members_as_percent_of_their_mean_size": 9.4}}}, {"quantity": "formation energy from the elements at 0 K, with the Fermi level in mid-gap, in eV", "methods_and_checks": ["The guest comes from its element at 0 K, and any atom that it replaces returns to its own, so no compound limits their chemical potentials. The Fermi level is in the middle of HSE06's gap, and each method has its own lowest charge there. The elements have r²SCAN's structures and magnetic orders in each method, but for weak moments and moves worth under 0.05 eV, and any change that r²SCAN found in a larger supercell is added in each. Unless it's noted otherwise, the r²SCAN and rev-vdW-DF2 values are VASP's, shifted by our DFT code's difference from it on single points in r²SCAN. The HSE06 value comes from the same code and supercells as its levels, with no dispersion forces. The rev-vdW-DF2 value comes from single points in VASP on r²SCAN's structures and spins, at each charge within 0.5 eV of the lowest in r²SCAN. HSE06's and rev-vdW-DF2's formation energies haven't been checked against measurements."], "members": [{"member": "WSe2 (P6_3/mmc)", "note": "HSE06's value rests on elemental W, and a hybrid is poorly suited to a metal with partly filled d bands. The 4f electrons of Er are held in the core, in the metal too, which may move all these values alike by some tenths of an eV. Its 4f electrons are held in the core.", "r²SCAN+rVV10": -0.74, "HSE06": -0.49, "rev-vdW-DF2": -0.42}, {"member": "WS2 (P6_3/mmc)", "note": "The charge in mid-gap is −1 in r²SCAN+rVV10, −2 in HSE06, −1 in rev-vdW-DF2. HSE06's value rests on elemental W, and a hybrid is poorly suited to a metal with partly filled d bands. The 4f electrons of Er are held in the core, in the metal too, which may move all these values alike by some tenths of an eV. Its 4f electrons are held in the core.", "r²SCAN+rVV10": -0.2, "HSE06": 0.01, "rev-vdW-DF2": -0.01}, {"member": "WO3 (P2_1/c)", "note": "The shift of VASP's values is 0.86 eV upwards. The 4f electrons of Er are held in the core, in the metal too, which may move all these values alike by some tenths of an eV. Its 4f electrons are held in the core.", "r²SCAN": 2.26, "rev-vdW-DF2": 2.36}], "agreement": {"margin": 0.1, "all methods": {"on_each_member's_sign": {"agree": 2, "disagree": 0, "too_close_to_tell": 1}, "on_each_pair's_order": {"agree": 1, "disagree": 0}}, "r²SCAN+rVV10 against rev-vdW-DF2": {"on_each_member's_sign": {"agree": 1, "disagree": 0, "too_close_to_tell": 1}, "on_each_pair's_order": {"agree": 1, "disagree": 0}, "mean_difference": -0.255, "mean_absolute_difference_as_percent_of_the_mean_size": 118.6, "mean_absolute_difference_in_changes_between_members_as_percent_of_their_mean_size": 31.7}, "HSE06 against rev-vdW-DF2": {"on_each_member's_sign": {"agree": 1, "disagree": 0, "too_close_to_tell": 1}, "on_each_pair's_order": {"agree": 1, "disagree": 0}, "mean_difference": -0.025, "mean_absolute_difference_as_percent_of_the_mean_size": 20.9, "mean_absolute_difference_in_changes_between_members_as_percent_of_their_mean_size": 22.0}}}]}